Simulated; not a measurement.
{"formula": "Ru2TiAl", "space_group": "P4/mmm", "property": "plasma frequency and Fermi velocity", "method": {"name": "r²SCAN", "program": "The DFT code and BoltzTraP2 26.3.1", "known_error": "In our tests on 28 metals, its plasma frequencies missed the measured ones by 13% in the median and were mostly too high, most of all in the magnets Fe and FeSn, at 1.7 and 2.6 times the measured."}, "notes": ["BoltzTraP2 interpolated the bands from 324 irreducible k-points. The sums over the Fermi surface are at 300 K, without spin–orbit coupling. The plasma frequency is Drude's, unscreened. All electrons are taken to have one mean free path λ, which isn't calculated. Correlations that make electrons heavier are left out."], "structure": {"cell": {"a": 3.035, "c": 6.015}, "sites": [["Ru", "2g", 0, 0, 0.2529], ["Ti", "1c", 0.5, 0.5, 0], ["Al", "1d", 0.5, 0.5, 0.5]], "relaxed_in": "r²SCAN", "starting_structure": "a calculated one from the Open Quantum Materials Database"}, "values": {"plasma_frequency_eV": 5.11, "rms_fermi_velocity_1e5_m_per_s": 4.69, "resistivity_times_mean_free_path_1e-16_ohm_m2": 10.2, "lowest_plasma_frequency_eV": 4.51, "highest_plasma_frequency_eV": 5.38, "resistivity_times_mean_free_path_along_best_axis_1e-16_ohm_m2": 9.65, "resistivity_times_mean_free_path_along_worst_axis_1e-16_ohm_m2": 10.5}, "ground_state": {"method": "r²SCAN", "program": "dft", "energy_above_hull_meV_per_atom": 9, "magnetic_order": "none"}, "notes_on_the_results": {"notes": ["The plasma frequency is 5.38 eV in the ab plane and 4.51 along c, with a root mean square of 5.11. On their own k-mesh, these sums have 0.63 states per eV and atom at the Fermi level.", "The resistivity times λ is 10.5 × 10⁻¹⁶ Ω m² in the ab plane and 9.65 along c, with a harmonic mean of 10.2.", "The remaining notes are on the crystal's structure and ground state.", "The crystal lies 9 meV per atom above another structure of this formula, one from the Materials Project in space group Fm-3m."]}, "run_times": {"this_property": ["r²SCAN single point with band energies, 3 runs (4 atoms, 810 k-points): from 7 s (bands at 135 k-points) to 16 s (bands at 320 k-points) on 4 vCPUs, summing to 31 s.", "BoltzTraP2, band interpolation and Boltzmann transport, 2 runs (4 atoms, 5 bands): 13 s (135 irreducible k-points) and 14 s (324 irreducible k-points) on 4 vCPUs (Intel Xeon).", "Together these used 3.9 vCPU-minutes."]}}